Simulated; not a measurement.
{"formula": "Y3GaO6", "space_group": "Cmc2_1", "property": "relaxed structure and formation energy", "method": {"name": "r²SCAN", "program": "dft", "known_error": "On oxides and halides in our tests, it missed measured formation enthalpies by 0.07 eV per atom and volumes by 1% on average. Its competing phases and elements may have used one too. Put on one zero, their energies agreed within 0.13 meV per atom in nine of ten, but about one magnetic run in fifty ended in another state."}, "notes": ["A learned potential took the relaxation's first steps, and DFT finished it. No distortion of lower symmetry was looked for, except any that an order of spins or orbitals brings, so the crystal may be unstable against one.", "The hull is built from a list of measured and predicted phases of these elements, in the same method. Most of those were relaxed by a learned potential and then loosely by DFT, which in a few left the potential's cell as it was.", "In our tests the cohesive energies of 22 transition metals missed by 0.4 eV per atom on average, and a compound carries its elements' errors in proportion.", "A label such as Y1 counts that element's sites, in the structure's order.", "The formation energy is relative to hcp Y (ferromagnetic in r²SCAN, unlike the real metal; the moments lower that metal by about 40 meV per Y atom), α-Ga and O₂ molecules.", "Our list of phases has no other structure of this formula, so none was compared.", "The gap in r²SCAN is typically 20 to 30% too narrow, by our tests."], "structure": {"cell": {"a": 8.845, "b": 11.095, "c": 5.403}, "sites": [["Y", "4a", 0, 0.1023, 0], ["Y", "8b", 0.1933, 0.3946, 0.0466], ["Ga", "4a", 0, 0.3068, 0.5785], ["O", "4a", 0, 0.2849, 0.2419], ["O", "4a", 0, 0.4601, 0.7219], ["O", "8b", 0.1575, 0.2361, 0.7564], ["O", "8b", 0.1604, 0.0166, 0.2742]], "relaxed_in": "r²SCAN", "before_relaxation": {"source": "a calculated one from the Materials Project", "space_group": "Cmc2_1", "cell": {"a": 8.844, "b": 11.091, "c": 5.408}, "sites": [["Y", "4a", 0, 0.1023, 0], ["Y", "8b", 0.1932, 0.3947, 0.0465], ["Ga", "4a", 0, 0.3066, 0.5779], ["O", "4a", 0, 0.2846, 0.2406], ["O", "4a", 0, 0.4606, 0.7209], ["O", "8b", 0.1579, 0.236, 0.7569], ["O", "8b", 0.1605, 0.0167, 0.274]]}}, "values": {"formation_energy_eV_per_atom": -3.45, "energy_above_hull_meV_per_atom": 1, "cohesive_energy_eV_per_atom": 6.67, "band_gap_eV": 4.42, "gap_is_direct": false, "least_direct_gap_eV": 4.55, "density_g_per_cm3": 5.42, "volume_Å3_per_atom": 13.26, "magnetic_order": "none", "dimensions_of_bonding": 3, "is_polar": true, "nearest_neighbours_Å": {"Ga–O": 1.83, "Y–O": 2.19}, "neighbours": {"Y1 and Y2": "7 O at 2.19 to 2.56 Å", "Ga": "4 O (1 at 1.83 and 3 at 1.87 Å) [GaO₄ tetrahedron, angles 97 to 122°]", "O1 and O3": "1 Ga at 1.83 to 1.87 Å and 3 Y at 2.26 to 2.42 Å", "O2": "1 Ga at 1.87 Å and 4 Y (2 at 2.53 and 2 at 2.56 Å)", "O4": "4 Y at 2.19 to 2.29 Å"}, "shortest_distances_of_other_pairs_Å": {"Y–Ga": 3.2, "Y–Y": 3.42}, "lowest_mixture_of_other_formulas": [{"formula": "Y2O3", "space_group": "Ia-3", "share_of_atoms": 0.6, "formation_energy_eV_per_atom": -3.871, "structure_is_from": "the Materials Project"}, {"formula": "Y3Ga5O12", "space_group": "Ia-3d", "share_of_atoms": 0.4, "formation_energy_eV_per_atom": -2.82, "structure_is_from": "the Materials Project"}], "energy_above_that_mixture_meV_per_atom": 1}, "measured": ["Measured: band gap 5.49 eV (powder, UV-visible absorption)."], "notes_on_the_results": {"notes": ["Through its 7 O, Y1 shares edges with 8 Y and 1 Ga, and corners with 2 Y and 1 Ga. Through its 7 O, Y2 shares a face with 1 Y, edges with 5 Y and 1 Ga, and corners with 5 Y and 3 Ga. Through its 4 O, Ga shares edges with 3 Y, and corners with 7 Y.", "The relaxed crystal is itself among the listed phases, one from the Materials Project, and the Materials Project or the COD lists a sample in its space group.", "No moments survive from a start with parallel spins.", "The band gap is indirect, from the zone-boundary point k = (0, 1, 0) to Γ. The least direct gap lies at Γ. Here k is in the reciprocal axes of the conventional cell."]}, "run_times": {"relaxation_and_ground_state": ["r²SCAN single point, 2 runs (20 atoms): 16 s (48 k-points, spin-polarised) and 31 s (180 k-points) on 4 vCPUs.", "r²SCAN relaxation (20 atoms, 48 k-points, 5 steps): 25 s on 4 vCPUs (Intel Xeon 6975P-C).", "r²SCAN single point with band energies, 2 runs (20 atoms, 48 k-points): 8 s (bands at 16 k-points) and 54 s (bands at 67 k-points) on 4 vCPUs.", "Together these used 8.9 vCPU-minutes."]}}